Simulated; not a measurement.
{"material": "amorphous Ti₀.₇Ta₀.₃O₁.₅₆N₀.₃₉ on GaSb", "family": "amorphous insulators on silicon, germanium and other cubic channels", "design": {"channel": "GaSb", "host": "Ti", "guest": "Ta", "share": 0.3, "nitrogen": 0.2}, "what": "one periodic stack of amorphous Ti₀.₇Ta₀.₃O₁.₅₆N₀.₃₉ and GaSb(001), with two interfaces", "formula": "Ga48Ta16Ti37N22O93Sb40", "method": "A stack is periodic, with two abrupt interfaces on GaSb(001), and has no native oxide, interlayer, hydrogen or fixed charge. Both of the channel's faces end in Ga. The insulator has just enough extra anions to take the electrons of the faces' cut bonds. The insulator was melted and quenched between the faces by the learned potential PET-MAD, with every mass set to 25 u, under restraints that keep the channel whole, its back bonds free of anions, the anions apart and the film unpolarised. Then r²SCAN relaxed it for up to about eight steps at one k-point, with the channel's inner planes held, and lined up the two sides by the potentials at their atoms. The insulator's edges are medians over 6 cells of the glass alone, which PET-MAD quenched and r²SCAN relaxed. They are from PBE0 with 1/ε∞ of exact exchange, in one snapshot of PET-MAD's zero-point and 300 K vibrations. The channel's edges are HSE06's at r²SCAN's lattice, with the valence edge raised as spin–orbit coupling raises r²SCAN's. The code is our DFT code, but for the channel's lattice and spin–orbit shift and the glass's ε∞, which are VASP's.", "check_against_measurements": {"summary": "This method failed its check, against internal photoemission from one group on 12 channels and photoemission from seven groups on silicon. Between channels, a change in the insulator's conduction edge over the channel's valence edge was 0.68 eV off (root mean square), where 0.5 was allowed and predicting no change gives 0.70. A change of insulator was 0.69 eV off for electrons, against 0.64, and 0.87 for holes, against 0.92. Without silica, both were about twice as far off as predicting no change. Against internal photoemission, the conduction edges of insulators other than silica lay 0.5 eV too low on silicon, on average, and 0.5 eV too high on germanium. Barriers for holes were 0.7 eV too high on average, and Al₂O₃'s and HfO₂'s on silicon 0.9 to 2.3 eV too high. Nine of the alloy channels weren't compared, SiGe among them. The channel's gap, which the barrier for electrons subtracts, is unchecked, as are the density, the permittivity and the bonds.", "properties": {}}, "caveats": ["The potential feels no long-range field, and it sets where the ions near the interface end up, and so the interface's dipole. Melting eight pairs again in r²SCAN moved their mean barriers by up to 0.7 eV, and the standard errors leave that out.", "A stack has a gap if r²SCAN gives it over 0.3 eV at its one k-point. The others are averaged in, and the mean is unsound if they are the majority.", "By our own rule, a cell is partly crystallised if its cations' strongest Bragg peak is over half a perfect crystal's. Glassy ones have 0.15 to 0.4 of it, and some lie between.", "The hybrid's gaps of these glasses can miss those of real films by about 2 eV either way. Silica's is 9.9 eV against a measured 8.9 (Afanas'ev and Stesmans, 2000)."], "this_stack": {"electron_barrier_ev": 0.589, "hole_barrier_ev": 2.659, "r2scan_gap_at_one_k_point_ev": 0.658}, "mean_of_all_stacks": {"electron_barrier_ev": 0.608, "hole_barrier_ev": 2.64, "percent_with_a_gap": 100.0}, "partly_crystallised": false, "strongest_bragg_peak_of_the_cations": 0.182, "mean_atom_of_the_channel_faces": {"bonds_to_insulator_anions": 2.0, "bonds_to_insulator_cations": 0.062, "bonds_along_the_face": 0.0, "share_with_under_four_bonds": 0.125}, "largest_force_left_ev_angstrom": 0.086, "quench_ps": 14.4, "structure_from_learned_potential": {"lattice_angstrom": [[12.272, 0.0, 0.0], [0.0, 12.272, 0.0], [0.0, 0.0, 32.864]], "sites_fractional": [["Ga", 0.989, 0.0276, 0.4558], ["Ga", 0.268, 0.2671, 0.4695], ["Ga", 0.958, 0.4243, 0.4647], ["Ga", 0.2919, 0.7748, 0.4722], ["Ga", 0.5068, 0.9473, 0.4811], ["Ga", 0.7154, 0.3035, 0.4774], ["Ga", 0.4939, 0.455, 0.481], ["Ga", 0.78, 0.7367, 0.4625], ["Sb", 0.1247, 0.3611, 0.4182], ["Sb", 0.3843, 0.1108, 0.4293], ["Sb", 0.1269, 0.8774, 0.426], ["Sb", 0.3823, 0.6188, 0.4271], ["Sb", 0.6088, 0.3785, 0.4159], ["Sb", 0.8452, 0.1385, 0.4172], ["Sb", 0.6325, 0.8622, 0.4233], ["Sb", 0.8859, 0.5972, 0.4194], ["Ga", 0.9931, 0.2398, 0.3726], ["Ga", 0.2511, 0.0024, 0.3772], ["Ga", 0.0062, 0.752, 0.3757], ["Ga", 0.2506, 0.5043, 0.3764], ["Ga", 0.4881, 0.2368, 0.3749], ["Ga", 0.7484, 0.9965, 0.3726], ["Ga", 0.4967, 0.7416, 0.376], ["Ga", 0.7454, 0.4972, 0.3719], ["Sb", 0.125, 0.125, 0.3267], ["Sb", 0.375, 0.375, 0.3267], ["Sb", 0.125, 0.625, 0.3267], ["Sb", 0.375, 0.875, 0.3267], ["Sb", 0.625, 0.125, 0.3267], ["Sb", 0.875, 0.375, 0.3267], ["Sb", 0.625, 0.625, 0.3267], ["Sb", 0.875, 0.875, 0.3267], ["Ga", 0.0, 0.0, 0.2801], ["Ga", 0.25, 0.25, 0.2801], ["Ga", 0.0, 0.5, 0.2801], ["Ga", 0.25, 0.75, 0.2801], ["Ga", 0.5, 0.0, 0.2801], ["Ga", 0.75, 0.25, 0.2801], ["Ga", 0.5, 0.5, 0.2801], ["Ga", 0.75, 0.75, 0.2801], ["Sb", 0.125, 0.375, 0.2334], ["Sb", 0.375, 0.125, 0.2334], ["Sb", 0.125, 0.875, 0.2334], ["Sb", 0.375, 0.625, 0.2334], ["Sb", 0.625, 0.375, 0.2334], ["Sb", 0.875, 0.125, 0.2334], ["Sb", 0.625, 0.875, 0.2334], ["Sb", 0.875, 0.625, 0.2334], ["Ga", 0.0, 0.25, 0.1867], ["Ga", 0.25, 0.0, 0.1867], ["Ga", 0.0, 0.75, 0.1867], ["Ga", 0.25, 0.5, 0.1867], ["Ga", 0.5, 0.25, 0.1867], ["Ga", 0.75, 0.0, 0.1867], ["Ga", 0.5, 0.75, 0.1867], ["Ga", 0.75, 0.5, 0.1867], ["Sb", 0.125, 0.125, 0.14], ["Sb", 0.375, 0.375, 0.14], ["Sb", 0.125, 0.625, 0.14], ["Sb", 0.375, 0.875, 0.14], ["Sb", 0.625, 0.125, 0.14], ["Sb", 0.875, 0.375, 0.14], ["Sb", 0.625, 0.625, 0.14], ["Sb", 0.875, 0.875, 0.14], ["Ga", 0.9978, 0.0003, 0.0915], ["Ga", 0.2546, 0.2486, 0.0953], ["Ga", 0.0038, 0.4979, 0.0928], ["Ga", 0.2497, 0.7521, 0.0947], ["Ga", 0.4977, 0.0061, 0.0907], ["Ga", 0.7516, 0.2479, 0.0917], ["Ga", 0.5029, 0.4978, 0.0918], ["Ga", 0.7436, 0.758, 0.0974], ["Sb", 0.1522, 0.3851, 0.0486], ["Sb", 0.3824, 0.1481, 0.0444], ["Sb", 0.1336, 0.879, 0.0472], ["Sb", 0.3815, 0.6358, 0.0487], ["Sb", 0.6347, 0.3792, 0.0439], ["Sb", 0.8826, 0.1341, 0.0431], ["Sb", 0.6381, 0.8831, 0.0476], ["Sb", 0.8688, 0.6359, 0.0539], ["Ga", 0.0463, 0.2423, 0.0042], ["Ga", 0.2272, 0.0462, 0.0049], ["Ga", 0.0228, 0.7234, 0.0101], ["Ga", 0.297, 0.498, 0.9963], ["Ga", 0.4831, 0.3048, 0.9922], ["Ga", 0.7678, 0.9963, 0.9971], ["Ga", 0.5384, 0.7317, 0.0062], ["Ga", 0.7405, 0.5372, 0.002], ["O", 0.2159, 0.0436, 0.5171], ["O", 0.2912, 0.9828, 0.9604], ["Ti", 0.7361, 0.7205, 0.8618], ["Ti", 0.1056, 0.1302, 0.5379], ["O", 0.0149, 0.4654, 0.5143], ["O", 0.3353, 0.408, 0.6066], ["O", 0.6666, 0.0388, 0.9599], ["O", 0.5371, 0.8751, 0.6551], ["O", 0.9095, 0.1548, 0.7508], ["N", 0.426, 0.4407, 0.9681], ["Ti", 0.1495, 0.0201, 0.7931], ["O", 0.2578, 0.182, 0.6833], ["Ta", 0.5391, 0.5291, 0.9409], ["O", 0.1396, 0.1321, 0.7565], ["Ti", 0.8314, 0.4215, 0.7013], ["O", 0.3999, 0.924, 0.7436], ["Ta", 0.7552, 0.4666, 0.6132], ["Ti", 0.6131, 0.7951, 0.613], ["O", 0.712, 0.209, 0.5231], ["O", 0.6171, 0.3877, 0.5116], ["O", 0.4889, 0.7734, 0.5857], ["O", 0.145, 0.7474, 0.692], ["O", 0.8479, 0.7318, 0.5118], ["O", 0.5457, 0.7302, 0.7247], ["O", 0.3635, 0.399, 0.8719], ["O", 0.3539, 0.7927, 0.6607], ["N", 0.7584, 0.8624, 0.6695], ["O", 0.068, 0.5004, 0.8265], ["Ti", 0.3191, 0.5177, 0.9004], ["O", 0.0413, 0.5479, 0.9067], ["O", 0.2733, 0.1786, 0.5995], ["Ti", 0.3998, 0.3037, 0.8306], ["O", 0.5132, 0.2141, 0.9503], ["O", 0.9628, 0.823, 0.7315], ["O", 0.0565, 0.5736, 0.9973], ["N", 0.443, 0.613, 0.904], ["Ti", 0.0455, 0.8052, 0.7805], ["Ta", 0.0932, 0.9126, 0.6052], ["N", 0.5701, 0.5315, 0.7377], ["O", 0.7784, 0.672, 0.7206], ["O", 0.3242, 0.3603, 0.7128], ["N", 0.9646, 0.663, 0.7944], ["O", 0.5277, 0.612, 0.8196], ["Ti", 0.6829, 0.1041, 0.8274], ["Ti", 0.8755, 0.1863, 0.5318], ["O", 0.9151, 0.6736, 0.6413], ["O", 0.0499, 0.7441, 0.8789], ["Ti", 0.4285, 0.1698, 0.5943], ["O", 0.519, 0.3355, 0.7986], ["O", 0.2858, 0.9737, 0.8157], ["O", 0.9434, 0.3474, 0.7948], ["N", 0.0239, 0.9264, 0.8136], ["N", 0.992, 0.2523, 0.563], ["O", 0.177, 0.7447, 0.8006], ["N", 0.3368, 0.7167, 0.7365], ["O", 0.7147, 0.4875, 0.6737], ["Ti", 0.2287, 0.6346, 0.7066], ["O", 0.7481, 0.77, 0.5853], ["O", 0.7661, 0.511, 0.7997], ["Ti", 0.3658, 0.4167, 0.549], ["Ta", 0.7716, 0.4922, 0.9016], ["O", 0.1072, 0.3515, 0.7555], ["Ti", 0.8216, 0.6306, 0.7746], ["Ta", 0.9456, 0.3079, 0.6195], ["O", 0.2157, 0.4731, 0.5429], ["O", 0.655, 0.96, 0.6054], ["O", 0.7498, 0.7305, 0.808], ["Ti", 0.3468, 0.7705, 0.6063], ["O", 0.0617, 0.4156, 0.6007], ["O", 0.6352, 0.1289, 0.8786], ["O", 0.5974, 0.1699, 0.5871], ["O", 0.5339, 0.3068, 0.7084], ["Ta", 0.2908, 0.8251, 0.7757], ["O", 0.8073, 0.026, 0.834], ["Ti", 0.9999, 0.6198, 0.849], ["Ta", 0.94, 0.8567, 0.9228], ["N", 0.277, 0.6358, 0.5951], ["O", 0.8682, 0.9119, 0.9671], ["O", 0.0187, 0.3406, 0.9614], ["O", 0.6145, 0.4364, 0.5939], ["O", 0.3917, 0.1613, 0.85], ["N", 0.3808, 0.8766, 0.5006], ["Ti", 0.6721, 0.0558, 0.5613], ["O", 0.4523, 0.1722, 0.6489], ["O", 0.2862, 0.313, 0.7975], ["Ti", 0.3137, 0.9567, 0.5426], ["O", 0.1763, 0.2659, 0.5179], ["O", 0.0421, 0.1388, 0.8236], ["O", 0.2026, 0.7026, 0.5095], ["Ta", 0.174, 0.1298, 0.6402], ["N", 0.5345, 0.0108, 0.8157], ["Ti", 0.6225, 0.3094, 0.5618], ["O", 0.4688, 0.8134, 0.9656], ["Ti", 0.2718, 0.5181, 0.6318], ["O", 0.8207, 0.0757, 0.5631], ["N", 0.7412, 0.34, 0.7458], ["N", 0.6148, 0.6145, 0.9806], ["Ti", 0.1512, 0.676, 0.9152], ["Ti", 0.1767, 0.6202, 0.5514], ["O", 0.462, 0.2937, 0.5608], ["Ta", 0.5217, 0.0365, 0.7577], ["Ta", 0.8788, 0.7172, 0.5669], ["Ta", 0.7768, 0.1911, 0.7256], ["O", 0.9898, 0.9824, 0.897], ["O", 0.4493, 0.5206, 0.5319], ["O", 0.8271, 0.5645, 0.5784], ["O", 0.7239, 0.1034, 0.6836], ["Ta", 0.4641, 0.6233, 0.7659], ["O", 0.0257, 0.7545, 0.9541], ["O", 0.9141, 0.5044, 0.7373], ["N", 0.9088, 0.451, 0.6481], ["N", 0.9908, 0.8831, 0.6544], ["N", 0.7948, 0.3231, 0.5957], ["O", 0.8226, 0.8131, 0.8917], ["O", 0.4182, 0.0388, 0.5683], ["O", 0.4159, 0.7669, 0.8061], ["Ta", 0.9973, 0.4883, 0.956], ["O", 0.0361, 0.6286, 0.5758], ["O", 0.0416, 0.2119, 0.6485], ["N", 0.84, 0.5052, 0.9554], ["O", 0.1329, 0.5492, 0.6587], ["O", 0.2459, 0.7743, 0.9364], ["O", 0.8571, 0.6083, 0.8699], ["O", 0.12, 0.1284, 0.985], ["O", 0.6211, 0.6701, 0.6465], ["N", 0.9854, 0.0983, 0.5055], ["Ti", 0.0347, 0.4823, 0.7731], ["N", 0.2401, 0.8647, 0.5829], ["Ta", 0.4778, 0.7178, 0.8591], ["Ti", 0.6637, 0.9715, 0.6648], ["O", 0.7393, 0.238, 0.8208], ["Ti", 0.4126, 0.0166, 0.849], ["O", 0.9793, 0.8334, 0.5747], ["O", 0.6026, 0.795, 0.8694], ["Ti", 0.5694, 0.0979, 0.9266], ["O", 0.3372, 0.5642, 0.6772], ["O", 0.3686, 0.3633, 0.4912], ["Ti", 0.9529, 0.0272, 0.8442], ["N", 0.1592, 0.9101, 0.7528], ["O", 0.5883, 0.9511, 0.718], ["O", 0.6099, 0.9932, 0.5177], ["O", 0.3806, 0.8393, 0.8751], ["O", 0.8637, 0.3211, 0.4875], ["O", 0.8555, 0.2778, 0.683], ["N", 0.0868, 0.0562, 0.5887], ["Ti", 0.6449, 0.6263, 0.6986], ["Ti", 0.8042, 0.3658, 0.8088], ["O", 0.2286, 0.5412, 0.9467], ["O", 0.664, 0.604, 0.8905], ["O", 0.4552, 0.0028, 0.9069], ["O", 0.1607, 0.5432, 0.7455], ["Ta", 0.8878, 0.79, 0.68], ["Ti", 0.2597, 0.4084, 0.7557], ["Ti", 0.4544, 0.8332, 0.7006], ["Ti", 0.0105, 0.556, 0.6278], ["Ti", 0.3988, 0.2303, 0.6962], ["Ta", 0.3652, 0.8755, 0.9335], ["O", 0.235, 0.6179, 0.8744], ["O", 0.6627, 0.1184, 0.7626], ["O", 0.6417, 0.4219, 0.9242], ["O", 0.4259, 0.1449, 0.7419], ["Ti", 0.0887, 0.3754, 0.5447], ["O", 0.8242, 0.3879, 0.8673], ["Ti", 0.1037, 0.8906, 0.6947], ["N", 0.1773, 0.978, 0.6579], ["Ti", 0.5846, 0.3792, 0.7496], ["Ti", 0.032, 0.2207, 0.774], ["O", 0.3604, 0.5156, 0.7743]]}, "structure_after_r2scan": {"lattice_angstrom": [[12.272, 0.0, 0.0], [0.0, 12.272, 0.0], [0.0, 0.0, 32.864]], "sites_fractional": [["Ga", 0.9888, 0.0283, 0.4538], ["Ga", 0.263, 0.2728, 0.4681], ["Ga", 0.9539, 0.4285, 0.4625], ["Ga", 0.2864, 0.7817, 0.4705], ["Ga", 0.4992, 0.9599, 0.4776], ["Ga", 0.7095, 0.3094, 0.4757], ["Ga", 0.4875, 0.4625, 0.479], ["Ga", 0.7753, 0.7391, 0.46], ["Sb", 0.1201, 0.3616, 0.4172], ["Sb", 0.3816, 0.1169, 0.4291], ["Sb", 0.1259, 0.8796, 0.4249], ["Sb", 0.3794, 0.6227, 0.4276], ["Sb", 0.6041, 0.3817, 0.4145], ["Sb", 0.8405, 0.1358, 0.4165], ["Sb", 0.6271, 0.8642, 0.4226], ["Sb", 0.8819, 0.5993, 0.4179], ["Ga", 0.9906, 0.2377, 0.3721], ["Ga", 0.2517, 0.0042, 0.3763], ["Ga", 0.0051, 0.7521, 0.375], ["Ga", 0.2499, 0.5043, 0.3764], ["Ga", 0.4883, 0.237, 0.3739], ["Ga", 0.7457, 0.9935, 0.3717], ["Ga", 0.4959, 0.7401, 0.3752], ["Ga", 0.7439, 0.4964, 0.3709], ["Sb", 0.125, 0.125, 0.3267], ["Sb", 0.375, 0.375, 0.3267], ["Sb", 0.125, 0.625, 0.3267], ["Sb", 0.375, 0.875, 0.3267], ["Sb", 0.625, 0.125, 0.3267], ["Sb", 0.875, 0.375, 0.3267], ["Sb", 0.625, 0.625, 0.3267], ["Sb", 0.875, 0.875, 0.3267], ["Ga", 0.0, 0.0, 0.2801], ["Ga", 0.25, 0.25, 0.2801], ["Ga", 0.0, 0.5, 0.2801], ["Ga", 0.25, 0.75, 0.2801], ["Ga", 0.5, 0.0, 0.2801], ["Ga", 0.75, 0.25, 0.2801], ["Ga", 0.5, 0.5, 0.2801], ["Ga", 0.75, 0.75, 0.2801], ["Sb", 0.125, 0.375, 0.2334], ["Sb", 0.375, 0.125, 0.2334], ["Sb", 0.125, 0.875, 0.2334], ["Sb", 0.375, 0.625, 0.2334], ["Sb", 0.625, 0.375, 0.2334], ["Sb", 0.875, 0.125, 0.2334], ["Sb", 0.625, 0.875, 0.2334], ["Sb", 0.875, 0.625, 0.2334], ["Ga", 0.0, 0.25, 0.1867], ["Ga", 0.25, 0.0, 0.1867], ["Ga", 0.0, 0.75, 0.1867], ["Ga", 0.25, 0.5, 0.1867], ["Ga", 0.5, 0.25, 0.1867], ["Ga", 0.75, 0.0, 0.1867], ["Ga", 0.5, 0.75, 0.1867], ["Ga", 0.75, 0.5, 0.1867], ["Sb", 0.125, 0.125, 0.14], ["Sb", 0.375, 0.375, 0.14], ["Sb", 0.125, 0.625, 0.14], ["Sb", 0.375, 0.875, 0.14], ["Sb", 0.625, 0.125, 0.14], ["Sb", 0.875, 0.375, 0.14], ["Sb", 0.625, 0.625, 0.14], ["Sb", 0.875, 0.875, 0.14], ["Ga", 0.9949, 0.0022, 0.0913], ["Ga", 0.2547, 0.2492, 0.0945], ["Ga", 0.003, 0.4994, 0.0925], ["Ga", 0.2472, 0.7543, 0.094], ["Ga", 0.4947, 0.0088, 0.0909], ["Ga", 0.7484, 0.2508, 0.0913], ["Ga", 0.5014, 0.4989, 0.0915], ["Ga", 0.7425, 0.7593, 0.0971], ["Sb", 0.1486, 0.385, 0.0476], ["Sb", 0.3796, 0.1476, 0.0417], ["Sb", 0.13, 0.8811, 0.0457], ["Sb", 0.3775, 0.6348, 0.0476], ["Sb", 0.6298, 0.3805, 0.0413], ["Sb", 0.879, 0.1371, 0.0425], ["Sb", 0.6305, 0.8825, 0.0478], ["Sb", 0.8675, 0.6372, 0.0527], ["Ga", 0.0438, 0.2414, 0.0028], ["Ga", 0.2218, 0.0453, 0.0028], ["Ga", 0.0178, 0.7278, 0.0074], ["Ga", 0.2909, 0.4977, 0.9951], ["Ga", 0.4765, 0.3064, 0.9884], ["Ga", 0.7527, 0.0039, 0.9992], ["Ga", 0.5313, 0.7334, 0.0052], ["Ga", 0.74, 0.5394, 0.001], ["O", 0.2123, 0.0535, 0.5122], ["O", 0.2838, 0.9824, 0.9573], ["Ti", 0.7295, 0.7148, 0.8617], ["Ti", 0.1029, 0.1362, 0.5354], ["O", 0.0093, 0.4701, 0.5122], ["O", 0.3342, 0.4154, 0.605], ["O", 0.6547, 0.043, 0.9598], ["O", 0.5432, 0.8671, 0.6513], ["O", 0.906, 0.155, 0.7461], ["N", 0.4182, 0.4439, 0.9629], ["Ti", 0.1412, 0.0213, 0.7912], ["O", 0.253, 0.1753, 0.6825], ["Ta", 0.5422, 0.5291, 0.9395], ["O", 0.1361, 0.1373, 0.7568], ["Ti", 0.8242, 0.422, 0.6981], ["O", 0.3925, 0.9328, 0.7416], ["Ta", 0.7455, 0.4763, 0.6116], ["Ti", 0.6113, 0.7952, 0.6082], ["O", 0.7064, 0.2143, 0.5209], ["O", 0.6118, 0.3942, 0.5098], ["O", 0.4847, 0.776, 0.5815], ["O", 0.1471, 0.7478, 0.6874], ["O", 0.8502, 0.7353, 0.5082], ["O", 0.5402, 0.7355, 0.7197], ["O", 0.3632, 0.3974, 0.8694], ["O", 0.3499, 0.8152, 0.6566], ["N", 0.7608, 0.8747, 0.669], ["O", 0.0632, 0.4978, 0.8236], ["Ti", 0.3229, 0.5089, 0.9024], ["O", 0.0381, 0.546, 0.9036], ["O", 0.268, 0.1862, 0.5979], ["Ti", 0.3976, 0.3075, 0.8269], ["O", 0.5036, 0.2167, 0.9454], ["O", 0.9631, 0.8228, 0.7292], ["O", 0.0515, 0.5787, 0.9952], ["N", 0.442, 0.6101, 0.9035], ["Ti", 0.0416, 0.803, 0.779], ["Ta", 0.0913, 0.9173, 0.6025], ["N", 0.5757, 0.5433, 0.7369], ["O", 0.775, 0.6774, 0.7187], ["O", 0.2988, 0.3662, 0.7038], ["N", 0.9569, 0.6591, 0.7915], ["O", 0.5092, 0.6063, 0.8172], ["Ti", 0.6754, 0.0981, 0.8247], ["Ti", 0.8719, 0.192, 0.5281], ["O", 0.911, 0.6747, 0.6416], ["O", 0.0571, 0.733, 0.8718], ["Ti", 0.4249, 0.1787, 0.5913], ["O", 0.5191, 0.3429, 0.797], ["O", 0.2783, 0.9762, 0.8142], ["O", 0.9348, 0.3473, 0.7927], ["N", 0.0194, 0.9238, 0.8121], ["N", 0.9846, 0.2559, 0.5605], ["O", 0.1749, 0.7424, 0.7956], ["N", 0.3348, 0.7297, 0.7323], ["O", 0.7069, 0.4904, 0.6718], ["Ti", 0.2285, 0.6381, 0.7058], ["O", 0.7491, 0.7797, 0.5813], ["O", 0.7587, 0.5051, 0.7975], ["Ti", 0.3597, 0.4233, 0.547], ["Ta", 0.7708, 0.4863, 0.9014], ["O", 0.098, 0.352, 0.7528], ["Ti", 0.8128, 0.6276, 0.773], ["Ta", 0.9344, 0.3115, 0.6177], ["O", 0.2086, 0.4795, 0.5429], ["O", 0.6508, 0.964, 0.6015], ["O", 0.7424, 0.7249, 0.8076], ["Ti", 0.3436, 0.7786, 0.6028], ["O", 0.0494, 0.4189, 0.5984], ["O", 0.632, 0.1244, 0.8761], ["O", 0.5925, 0.1765, 0.5848], ["O", 0.512, 0.3306, 0.7066], ["Ta", 0.2875, 0.8309, 0.7737], ["O", 0.7982, 0.0158, 0.8298], ["Ti", 0.9929, 0.6145, 0.8471], ["Ta", 0.9233, 0.8641, 0.925], ["N", 0.2731, 0.6435, 0.5936], ["O", 0.8529, 0.9192, 0.9685], ["O", 0.0198, 0.3407, 0.9598], ["O", 0.6063, 0.4444, 0.5914], ["O", 0.3868, 0.1653, 0.8458], ["N", 0.3755, 0.885, 0.4981], ["Ti", 0.6677, 0.0638, 0.5575], ["O", 0.4476, 0.1848, 0.6467], ["O", 0.288, 0.3218, 0.792], ["Ti", 0.3081, 0.9665, 0.5392], ["O", 0.1723, 0.2727, 0.5169], ["O", 0.0271, 0.1374, 0.8214], ["O", 0.2005, 0.706, 0.508], ["Ta", 0.1692, 0.1349, 0.6378], ["N", 0.5266, 0.0133, 0.812], ["Ti", 0.621, 0.3169, 0.5601], ["O", 0.4626, 0.8152, 0.9639], ["Ti", 0.2708, 0.5254, 0.6303], ["O", 0.8164, 0.0796, 0.5587], ["N", 0.7313, 0.3372, 0.7411], ["N", 0.6108, 0.6158, 0.98], ["Ti", 0.1531, 0.6709, 0.9101], ["Ti", 0.1723, 0.6266, 0.5504], ["O", 0.4565, 0.2989, 0.5578], ["Ta", 0.5126, 0.0438, 0.7537], ["Ta", 0.878, 0.7217, 0.5634], ["Ta", 0.77, 0.1909, 0.722], ["O", 0.9751, 0.9829, 0.8951], ["O", 0.4426, 0.5275, 0.5304], ["O", 0.819, 0.5727, 0.5767], ["O", 0.7098, 0.1129, 0.6786], ["Ta", 0.4592, 0.6319, 0.762], ["O", 0.0152, 0.7603, 0.9505], ["O", 0.9036, 0.5035, 0.7349], ["N", 0.8999, 0.454, 0.6459], ["N", 0.9904, 0.8812, 0.6517], ["N", 0.7852, 0.3327, 0.5921], ["O", 0.8139, 0.8089, 0.8922], ["O", 0.4132, 0.0486, 0.5647], ["O", 0.4128, 0.7696, 0.8025], ["Ta", 0.0011, 0.4884, 0.9543], ["O", 0.0303, 0.6309, 0.575], ["O", 0.0384, 0.2179, 0.6451], ["N", 0.8423, 0.5054, 0.954], ["O", 0.1305, 0.5472, 0.656], ["O", 0.2414, 0.7707, 0.9341], ["O", 0.8494, 0.603, 0.868], ["O", 0.1154, 0.1278, 0.9821], ["O", 0.6291, 0.6695, 0.6409], ["N", 0.9849, 0.1061, 0.502], ["Ti", 0.0263, 0.4845, 0.7706], ["N", 0.2368, 0.8704, 0.5787], ["Ta", 0.465, 0.7133, 0.8574], ["Ti", 0.66, 0.9762, 0.6598], ["O", 0.7351, 0.2306, 0.8164], ["Ti", 0.4076, 0.0205, 0.8466], ["O", 0.9804, 0.8364, 0.5713], ["O", 0.593, 0.7848, 0.867], ["Ti", 0.5622, 0.0987, 0.9243], ["O", 0.3378, 0.5792, 0.6741], ["O", 0.362, 0.3716, 0.4893], ["Ti", 0.9426, 0.0235, 0.8417], ["N", 0.1535, 0.913, 0.7508], ["O", 0.5695, 0.9625, 0.7103], ["O", 0.6048, 0.0022, 0.5142], ["O", 0.3727, 0.8364, 0.8729], ["O", 0.8583, 0.3258, 0.4852], ["O", 0.8495, 0.2779, 0.6788], ["N", 0.0838, 0.0606, 0.5864], ["Ti", 0.6433, 0.6343, 0.6955], ["Ti", 0.7967, 0.3621, 0.8086], ["O", 0.2181, 0.535, 0.9451], ["O", 0.6608, 0.5977, 0.8916], ["O", 0.4488, 0.0031, 0.9037], ["O", 0.1507, 0.5441, 0.7425], ["Ta", 0.8852, 0.7929, 0.6788], ["Ti", 0.2484, 0.4109, 0.75], ["Ti", 0.449, 0.8438, 0.6969], ["Ti", 0.0057, 0.5579, 0.6266], ["Ti", 0.3889, 0.2402, 0.6928], ["Ta", 0.3587, 0.8749, 0.9315], ["O", 0.2444, 0.6107, 0.8729], ["O", 0.6587, 0.1135, 0.7586], ["O", 0.6424, 0.417, 0.9248], ["O", 0.4234, 0.1577, 0.7396], ["Ti", 0.0809, 0.3801, 0.5432], ["O", 0.8191, 0.3812, 0.8659], ["Ti", 0.1027, 0.8904, 0.692], ["N", 0.1724, 0.9802, 0.6546], ["Ti", 0.5797, 0.3891, 0.7475], ["Ti", 0.0226, 0.2218, 0.7723], ["O", 0.3556, 0.5231, 0.7615]]}, "definitions": "The barrier for holes is the channel's valence edge less the insulator's, and that for electrons is the insulator's conduction edge less the channel's. By our own rule, the glass's valence edge passes over one filled level for every 20 anions, which in oxides usually puts it 0.2 to 0.7 eV under the highest, and with nitrogen can put it further. Its conduction edge passes over up to as many empty levels that are spread over fewer than ten atoms.", "run_times": ["r²SCAN and HSE06 on the channel's crystal in our DFT code (8 atoms): 64 s on 16 vCPUs (AMD EPYC).", "melt, quench and vibrations of the glass with PET-MAD, 6 runs (109 atoms): 1,966 to 2,389 s each on 4 vCPUs (AMD EPYC).", "r²SCAN relaxation of the glass in our DFT code, 6 runs (109 atoms): 270 to 823 s each on 16 vCPUs (AMD EPYC).", "levels of the glass in our DFT code, once with HSE06 and twice with dielectric-dependent PBE0, 6 runs (109 atoms): 324 to 640 s each on 16 vCPUs (AMD EPYC, Intel Xeon).", "melt and quench of the insulator on the channel with PET-MAD, 10 runs (256 atoms): 622 to 1,309 s each on 16 vCPUs (AMD EPYC, Intel Xeon).", "r²SCAN relaxation of the stack in our DFT code, 10 runs (256 atoms): 350 to 679 s each on 16 vCPUs (AMD EPYC, Intel Xeon)."]}